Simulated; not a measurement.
{"formula": "Ti2TlC", "space_group": "P6_3/mmc", "property": "Seebeck coefficient against doping and temperature", "of": {"carriers": "holes"}, "method": {"name": "Boltzmann equation at a constant relaxation time, on r²SCAN's bands with spin–orbit coupling", "program": "The DFT code and BoltzTraP2 26.3.1", "known_error": "In our tests on six undoped semimetals at 300 K, it had the wrong sign in four, and missed the measured coefficients by 9 to 177 μV/K. In later tests with the DFT code on ScAs and WSi₂, whose bands overlap by over 1 eV, it had the right signs, and missed their small coefficients by up to 7 μV/K. Our only test on a doped crystal whose bands overlap by over 0.1 eV in r²SCAN was Cu₃SbSe₄, which is really a semiconductor, and there it missed measured coefficients by up to 340 μV/K. Our checks add no k-points between the lines that a note describes, so a value can occasionally be off by several times what they show, above all where many bands cross near an edge, as in a supercell."}, "notes": ["Each mass is that of one parabolic band with as many holes and the same conductivity or Seebeck coefficient. Those are of the holes alone, and count the undoped crystal's own among them.", "The values without an axis are for grains of all orientations side by side.", "While one sign of carrier conducts, the coefficient depends on how the relaxation time changes with energy, and not on its length. The second set of values has scattering in proportion to the density of states, which in doped crystals missed measurements by more, nearly always falling short, and sometimes had the wrong sign. Among undoped semimetals it had the measured sign in CoSi, NbP, NbAs, TaAs and ScAs, but on r²SCAN's bands not in Fe₂VAl.", "Doping only moves the Fermi level in the static crystal's bands, which is crude at 10²¹ per cm³. Phonon drag and polarons are left out, and whether the crystal can be so doped or so heated isn't calculated."], "caution": "Some of these results are doubtful; see the notes after them.", "structure": {"cell": {"a": 3.161, "c": 14.119}, "sites": [["Ti", "4f", "1/3", "2/3", 0.5777], ["Tl", "2c", "1/3", "2/3", 0.25], ["C", "2a", 0, 0, 0]], "relaxed_in": "r²SCAN", "starting_structure": "a calculated one from the Materials Project"}, "values": {"net_doping_per_cm3": [1e+18, 1e+19, 1e+20, 1e+21], "seebeck_coefficient_microvolt_per_K": {"300 K": [10, 10, 10, 12], "600 K": [21, 21, 21, 21], "900 K": [29, 29, 29, 29]}, "seebeck_coefficient_with_scattering_by_density_of_states_microvolt_per_K": {"300 K": [1, 1, 1, -6], "600 K": [2, 2, 2, -3], "900 K": [7, 7, 7, 3]}, "seebeck_coefficient_by_axis_microvolt_per_K": {"a": {"300 K": [12, 12, 12, 12], "600 K": [23, 23, 23, 23], "900 K": [33, 33, 32, 32]}, "c": {"300 K": [-6, -6, -5, 5], "600 K": [-8, -8, -7, -5], "900 K": [-16, -16, -16, -15]}}, "conductivity_over_relaxation_time_1e18_per_ohm_m_s": {"300 K": [250, 250, 250, 270], "600 K": [250, 250, 250, 270], "900 K": [250, 250, 250, 270]}, "conductivity_over_relaxation_time_by_axis_1e18_per_ohm_m_s": {"a": {"300 K": [340, 340, 350, 370], "600 K": [340, 340, 350, 370], "900 K": [350, 350, 350, 370]}, "c": {"300 K": [55, 55, 55, 54], "600 K": [57, 57, 57, 56], "900 K": [58, 58, 58, 57]}}, "undoped_seebeck_coefficient_microvolt_per_K": {"300 K": 10, "600 K": 21, "900 K": 29}, "undoped_seebeck_coefficient_with_scattering_by_density_of_states_microvolt_per_K": {"300 K": 1, "600 K": 2, "900 K": 7}, "undoped_seebeck_coefficient_by_axis_microvolt_per_K": {"a": {"300 K": 12, "600 K": 23, "900 K": 33}, "c": {"300 K": -6, "600 K": -8, "900 K": -16}}, "undoped_conductivity_over_relaxation_time_1e18_per_ohm_m_s": {"300 K": 250, "600 K": 250, "900 K": 250}, "undoped_conductivity_over_relaxation_time_by_axis_1e18_per_ohm_m_s": {"a": {"300 K": 340, "600 K": 340, "900 K": 350}, "c": {"300 K": 55, "600 K": 57, "900 K": 58}}, "undoped_carriers_of_each_sign_per_cm3": {"300 K": 9.2e+21, "600 K": 9.2e+21, "900 K": 9.1e+21}, "fermi_level_below_the_valence_band_top_eV": {"300 K": [0.75, 0.75, 0.76, 0.8], "600 K": [0.75, 0.75, 0.75, 0.79], "900 K": [0.74, 0.74, 0.74, 0.79]}, "conductivity_mass_in_electron_masses": {"300 K": [1.9, 1.9, 1.9, 1.9], "600 K": [1.9, 1.9, 1.9, 1.9], "900 K": [1.9, 1.9, 1.9, 1.9]}, "seebeck_mass_in_electron_masses": {"300 K": [2.1, 2.1, 2.1, 2.2], "600 K": [2.0, 2.0, 2.0, 2.0], "900 K": [1.9, 1.9, 1.9, 1.9]}, "highest_power_factor_over_relaxation_time_1e10_W_per_m_K2_s": {"300 K": 3.8, "600 K": 12, "900 K": 22}, "doping_at_that_power_factor_per_cm3": {"300 K": 1e+21, "600 K": 1e+21, "900 K": 1e+21}, "seebeck_coefficient_at_that_power_factor_microvolt_per_K": {"300 K": 12, "600 K": 21, "900 K": 29}, "overlap_of_these_bands_eV": 1.78}, "ground_state": {"method": "r²SCAN", "program": "dft", "energy_above_hull_meV_per_atom": 0, "magnetic_order": "none"}, "notes_on_the_results": {"notes": ["The undoped crystal's own electrons and holes change the coefficient by 10 μV/K or more up to 10²¹ per cm³ at 300 K, up to 10²¹ at 600 K and up to 10²¹ at 900 K, and the second set's often at heavier doping and lower temperature too. Those values hang on the overlap, and on giving electrons and holes the same relaxation time. r²SCAN can close a real gap. HSE06 gives these bands no gap.", "The bands have an overlap of 1.78 eV, against an overlap of 1.82 eV without spin–orbit coupling. A narrow gap or an overlap can change much with the method, and these results with it.", "The sums count the calculated bands' states within 1.2 eV of the band edges, with BoltzTraP2's limit on the Fermi function's argument (fd._FD_XMAX) set to 60. For the second set, our script finds the mean squared velocity at each energy in bins of 0.005 meV, on up to eight randomly shifted k-meshes.", "BoltzTraP2 interpolated the bands from 1,967 k-points that symmetry leaves distinct, and misses further points in and around the overlap by about 3 meV. The crystal's lattice planes lie up to 14.1 Å apart, so each k-point near a band edge was put on a line of 12 across the zone, at right angles to those planes. As a check, the sums were repeated with lines of half as many, and with a Fourier series that is smoother from one line to the next, and on a coarser mesh of the interpolated bands, each time with other random shifts. That changes the given tables of Seebeck coefficients and conductivities by 3% or less, with a coefficient's size taken as at least 86 μV/K and at most 500.", "If the real crystal has a gap, even HSE06 may leave it too narrow or closed, since the structure was relaxed without one, which can move the bonds that set it.", "The undoped values hang on the overlap, and the coefficient above all on the assumption that electrons and holes have the same relaxation time.", "The highest power factor is sought among the dopings of 10¹⁷ to 10²¹ per cm³ that give the coefficient the carriers' own sign, and leave the Fermi level within 0.5 eV of the overlap. At 300, 600 and 900 K it is still rising at one of those limits. At 300, 600 and 900 K its coefficient is under 100 μV/K in size, so the carriers' own conduction of heat would leave a poor thermoelectric."]}, "run_times": {"this_property": ["r²SCAN+SOC single point with band energies, 4 runs (8 atoms, 507 k-points): from 10 s (bands at 38 k-points) to 29 s (bands at 250 k-points) on 16 vCPUs (AMD EPYC), summing to 82 s.", "r²SCAN+SOC single point with band energies, 5 runs (8 atoms, 507 k-points): from 65 s to 3.1 min (both of those: bands at 245 k-points) on 4 vCPUs (Intel Xeon), summing to 9.9 min.", "BoltzTraP2, band interpolation and Boltzmann transport, 4 runs (8 atoms, 12 bands): from 2.2 min to 4.7 min (both of those: 1,967 irreducible k-points) on 4 vCPUs (AMD EPYC), summing to 14 min.", "Together these used 1.9 vCPU-hours."]}}